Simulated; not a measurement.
{"formula": "Cu2ZnSiTe2Se2", "space_group": "C2", "property": "piezoelectric response", "method": {"name": "r²SCAN, from the Berry phases and stresses of strained cells, the Born charges and the vibrations at Γ, at 0 K", "program": "dft", "known_error": "In our tests of r²SCAN on three crystals like wurtzite, d₃₃ was 2 to 20% from the measured one, and a soft crystal's coefficients, or those whose electrons' and atoms' parts largely cancel, can be much further off."}, "notes": ["The coefficients are the independent ones of one domain, in Voigt's notation, with x along a and y in the plane of a and b. e is for a held strain, and d for a free crystal.", "The values leave out spin–orbit coupling.", "The remaining notes are on the crystal's structure and ground state.", "r²SCAN puts Cu's and Ag's filled d levels too high, so such a compound's gap is typically 0.6 to 1.1 eV too narrow, and can close."], "caution": "Some of these results are doubtful; see the notes after them.", "structure": {"cell": {"a": 12.779, "b": 5.76, "c": 5.737, "beta": 115.88}, "sites": [["Cu", "4c", 0.2498, 0, 0.2779], ["Zn", "2a", 0, 0.4869, 0], ["Si", "2b", 0, 0.0264, 0.5], ["Te", "4c", 0.1314, 0.7658, 0.8697], ["Se", "4c", 0.1234, 0.2446, 0.3836]], "relaxed_in": "r²SCAN", "starting_structure": "a calculated one from the Open Quantum Materials Database"}, "values": {"largest_longitudinal_e_C_per_m2": 0.09, "largest_longitudinal_d_pC_per_N": 1.0, "largest_shear_d_pC_per_N": 1.8, "size_of_hydrostatic_d_pC_per_N": 0.4, "largest_longitudinal_g_mV_m_per_N": 9.6, "largest_thickness_coupling_k2_percent": 0.1, "largest_shear_thickness_coupling_k2_percent": 0.1, "largest_clamped_film_e31f_C_per_m2": 0.07, "largest_harvesting_figure_GPa": 0.1, "e_C_per_m2": {"e14": 0.05, "e16": -0.04, "e21": 0.0, "e22": 0.03, "e23": 0.05, "e25": 0.05, "e34": 0.05, "e36": 0.03}, "d_pC_per_N": {"d14": 1.4, "d16": -1.0, "d21": -0.1, "d22": 0.2, "d23": 0.2, "d25": 1.6, "d34": 1.2, "d36": 0.8}, "elastic_constants_GPa": {"C11": 102, "C12": 50.6, "C13": 38.3, "C22": 88.5, "C23": 50.9, "C33": 100, "C44": 39.4, "C55": 27.1, "C66": 40.4, "C15": -11.3, "C25": 1.1, "C35": 10.5, "C46": 1.1}}, "ground_state": {"method": "r²SCAN", "program": "dft", "energy_above_hull_meV_per_atom": 37, "magnetic_order": "none"}, "notes_on_the_results": {"notes": ["The longitudinal e is largest in size along (x, y, z) = (0.33, 0.63, 0.71), at +0.09 C/m². Of that, +0.64 comes from the electrons with the atoms held, and −0.55 from the atoms' shifts.", "A plate's most nearly longitudinal thickness vibration has a coupling k² of up to 0.1%, with the plate's normal along (x, y, z) = (0.34, 0.63, 0.70). Along it, the static permittivity with the cell held is 11.8, and the stiffness against stretching is 117 GPa. A shear thickness vibration's k² is up to 0.1%, with the normal along (x, y, z) = (0.38, 0.00, 0.92). Its motion is along (x, y, z) = (0.00, 1.00, 0.00), with an e of 0.07 C/m² in size and a stiffness at zero field of 40.3 GPa. The static permittivity along that normal is 11.6.", "In a film that its substrate holds in the plane, the transverse coefficient e₃₁,f, which is the charge on its faces for a stretch in the plane, is up to 0.07 C/m² in size, with the film's normal along (x, y, z) = (0.92, 0.07, 0.40). With that normal, e₃₁,f is −0.07 C/m² for a stretch along (x, y, z) = (0.24, 0.70, −0.67), against +0.07 for one across that. Of the −0.07, −0.53 comes from the electrons with the atoms held, and +0.46 from the atoms' shifts. The harvesting figure e₃₁,f²/ε is up to 0.1 GPa, with the normal along (x, y, z) = (0.91, 0.07, 0.40), where the film's relative permittivity is 11.6.", "In size, the largest longitudinal d is 1.0 pC/N, along (x, y, z) = (0.38, 0.61, 0.70). The largest voltage coefficient g of a plate with electrodes on its faces, which is d over the free crystal's permittivity, both along its normal, is 9.6 mV m/N, along (x, y, z) = (0.38, 0.60, 0.70). The largest shear coefficient of any cut is 1.8 pC/N in size, with the field along (x, y, z) = (0.93, 0.00, 0.38), and the shear in the plane normal to the field. The hydrostatic coefficient, which is the polarisation that an equal pressure on all sides gives, is 0.4 pC/N in size. For a field along the polar axis, in whichever sense gives the larger result, the least of the three principal strain coefficients is −0.7 pC/N. That is no further from zero than its error of 0.8 pC/N, so its sign isn't settled.", "No total e here reaches 0.1 C/m², and two programs' values can differ by 0.02 C/m², so e and the figures that follow from it are rough."]}, "run_times": {"this_property": ["r²SCAN DFPT Γ-point phonons, permittivity and Born charges with their ground state (8 atoms, 200 k-points, further k-points of its own for the field's response): 3.6 min on 16 vCPUs (AMD EPYC).", "r²SCAN single point with Berry-phase polarisation, 9 runs (8 atoms, 8×8×8 k-mesh): 46 to 89 s each on 16 vCPUs (AMD EPYC), summing to 9.7 min.", "Together these used 3.6 vCPU-hours."]}}